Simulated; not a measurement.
{"formula": "Mn3Al2Ge", "space_group": "Cmmm", "property": "altermagnetism and spin splitting", "method": {"name": "r²SCAN", "program": "dft", "known_error": "Its classing of a given order agreed with a second analysis for all 137 antiferromagnets in our tests, so it is as sure as the calculated order and structure."}, "notes": ["These values belong to the calculated collinear order, which may well not be the real one, and another order would have others.", "The remaining notes are on the crystal's structure and ground state.", "r²SCAN can give a metal moments that are too large, or that the real one lacks, and can choose the wrong order.", "r²SCAN's large moments on Mn made several metals' volumes over 5% too large in our tests."], "caution": "The crystal's structure or ground state is in some doubt; see the notes after the results.", "values": {"is_altermagnet": false, "largest_spin_moment_within_a_sphere_μB": 3.24}, "structure": {"cell": {"a": 3.901, "b": 11.731, "c": 3.64}, "sites": [["Mn", "2a", 0, 0, 0], ["Mn", "4i", 0, 0.3339, 0], ["Al", "4j", 0, 0.1689, 0.5], ["Ge", "2c", 0.5, 0, 0.5]], "relaxed_in": "r²SCAN", "starting_structure": "a calculated one from the Alexandria database"}, "ground_state": {"method": "r²SCAN", "program": "dft", "energy_above_hull_meV_per_atom": 20, "magnetic_order": "antiferromagnetic"}, "notes_on_the_results": {"notes": ["In the calculated order, spins are parallel out to 2.77 Å, and opposed in all of the Mn1–Mn1 pairs at 3.64 Å and in all of the Mn2–Mn2 pairs at 3.64 Å. An element's sites are numbered as they come in the structure. The real crystal's pattern can be another.", "It isn't an altermagnet, since a translation takes one spin's atoms to the other's, which makes the two spins' bands the same at every k-point. None of the orders that were searched is one.", "The remaining notes are on the crystal's structure and ground state.", "The crystal's relaxation moved far from the starting structure."]}}